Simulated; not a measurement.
{"step": "Si2Cl6* → SiCl2SiCl3* + Cl*", "covered_by": "F*, 20 in the cell, or 14.8 a nm²", "face": "Mo₃Si(110)", "about": "Part of a network of reactions for the thermal atomic layer deposition of Mo3Si on itself. The slab was cut from the crystal at rev-vdW-DF2's lattice (a = 4.891 Å), and is 6.7 Å thick, with its lowest 44% of atoms held and Si outermost. In rev-vdW-DF2 it had the lowest surface energy of 15 endings of 5 low-index faces that aren't polar, each in its smallest cell, at chemical potentials midway between those of the film's equilibria with its two neighbouring solids. In rev-vdW-DF2's tests of this slab with Cl, CO and an adatom, a finer k-mesh than the energies' moved an energy of adsorption by up to 0.008 eV (0.5%), a wider cell (where the site was the same) by 0.005 eV (0.3%), and more held layers by 0.05 eV (3.1%), where the percentages are of those energies' mean size.", "method": "Plane-wave PAW DFT in our DFT code. rev-vdW-DF2 made the structures and vibrations, from starts that learned potentials proposed, and r²SCAN+rVV10, optB88-vdW and RPBE are single points on those structures. optB88-vdW is close kin to rev-vdW-DF2, so their agreement shows little. RPBE has no dispersion, so it binds large fragments too weakly, to the slab and to each other. A star marks what is adsorbed. Energies are electronic, with no zero-point energy unless they say so. PET-MAD ran with D3 dispersion. The slab is Mo48Si24, with its lowest 32 atoms held, in a cell of 1.35 nm² by 27.5 Å, with a dipole correction. Its k-mesh is 2×2 shifted for structures and 3×3 shifted for energies, which are extrapolated from a Gaussian smearing of 0.2 eV. Each energy had a search for lower electronic states. rev-vdW-DF2's also tested for a magnet, and the other methods have spin only where it found one. In a bond or a structure the slab's atoms are marked (s) and the layer's (l), and z is from the slab's highest atom under the layer alone. Atoms count as bonded within 1.22 times the sum of their covalent radii plus 0.1 Å, and hollows of different stacking aren't told apart. Wavenumbers are with the slab held still, so by the reduced mass the stretch of a bond to one of its atoms is too low, by up to about half where that atom is much the lighter. The layer is held still too, so the stretch of a heavy atom's bond to one of its light atoms can be several times too low. The layer's copies are spectators, and whatever the equation names is added to them. Every structure has that same count, which stay whole on the slab but are arranged anew, and its energy is taken against the layer alone, as its own search arranged it, which needn't be the lowest way. What is added can squeeze the spectators into the rest of a small cell, which can cost more than on a wide face at this coverage. Only a metal atom that is added, bare or in a complex, may bond to spectators, and not if one of its ligands is their like. Any other bond to one counts as another species, and so as another step. Whether such a layer would form, or last at a process's temperature, isn't tested here. Each reactant and product is at its lowest found, in a cell of its own with the whole layer. But Si2Cl6* was sought by landing the free molecule, so a lower form may lie behind a barrier. A path may pass through such a form, and the values still count from the given one.", "the_layer_alone_in_rev-vdW-DF2": {"copies_by_their_bonds": {"F to 1 Mo and 1 Si": 13, "F to 1 Si": 7}, "it_rebuilds_the_face": "It moves atoms of the slab by up to about 1.2 Å."}, "search": "The learned potential PET-MAD began 18 scans and 40 guesses with the bonds half made, tried tops in 176 further arrangements of the spectators, and refined the lowest. DFT tried 3 of its lowest paths, and a lower one may exist. Moves between sites, of the spectators too, are taken to be faster than the step.", "known_errors": ["Against 15 barriers of small molecules on Ru, Rh, Ir and NiAl, derived from measurements (three are those of functionals that match molecular beams, one of them RPBE), the mean absolute error was 0.41 eV (46% of the mean size) in rev-vdW-DF2, 0.50 (55%) in r²SCAN+rVV10, 0.35 (39%) in optB88-vdW and 0.16 (18%) in RPBE. On average rev-vdW-DF2 put the 7 from the gas 0.56 eV (77%) too low, the 5 splittings on the surface 0.29 eV (31%) too low and the 3 recombinations 0.28 eV (22%) too high. In rev-vdW-DF2, 29 differences between them of over 0.2 eV (0.87 on average) were 58% off, and 86% had the right sign. So rev-vdW-DF2 missed our pass mark (0.2 eV and 25%, with differences under 50% off and 85% right in sign). RPBE met it. Trends between faces are barely tested. No measured case had a halogen, a precursor or a large ligand, or was on Mo or a silicide.", "That check is of clean faces. Among spectators only two values were checked, water's binding among O on Ru and CO's barrier to burning among O on Rh (with 0.44 of a layer, against the measured 0.5), and the mean absolute error was 0.18 eV (20% of the mean size) in rev-vdW-DF2, 0.33 (37%) in r²SCAN+rVV10, 0.18 (21%) in optB88-vdW and 0.27 (30%) in RPBE. These are too few for a pass.", "A lower arrangement may exist. A fragment that is no step's reactant has seldom had such a start.", "Of 161 random states and tops on covered faces, a search twice as long from another seed found one lower by over 0.1 eV for 29 (18%), by 1.12 eV at most, and only a higher one for 25. It found one for 1 of the 2 that had none.", "In 14 random cases with no spin in the narrower cells, VASP's r²SCAN+rVV10 gave the saddles' heights over their two ends within 0.008 eV of this program's on average (1.0% of their mean size), and 0.04 eV at worst."], "outcome": "The top is a saddle that was converged on DFT's forces, with a negative curvature along its mode. DFT relaxations from its two sides gave the structures before and after it. Those could stop at 0.05 eV/Å, so either may be a shelf and no true minimum.", "top_above_the_reactants_eV": {"covered": {"r²SCAN+rVV10": 2.32, "optB88-vdW": 2.48, "RPBE": 4.1}, "clean": {"rev-vdW-DF2": 0.02, "r²SCAN+rVV10": 0.07, "optB88-vdW": 0.05, "RPBE": 0.13}}, "top_above_the_free_molecule_eV": {"covered": {"r²SCAN+rVV10": 1.85, "optB88-vdW": 1.87, "RPBE": 4.33, "signs": "agree"}, "clean": {"rev-vdW-DF2": -0.63, "r²SCAN+rVV10": -0.64, "optB88-vdW": -0.69, "RPBE": 1.06}}, "rates": {"about": "By transition-state theory, at kT/h over the highest in free energy of the top and the two sides, with no tunnelling, diffusion or count of equivalent paths. Where two fragments meet, a constant is per site, and is to be multiplied by both coverages. The adsorbate's atoms vibrate harmonically on a rigid slab, with imaginary modes and those under 50 cm⁻¹ raised to that, which understates the entropy of what is loosely bound. They leave out the layer's own vibrations and the entropy of its arrangements. The products apart have no energy here, so no rise to them is counted.", "°C": [200, 300, 400], "forward": {"rev-vdW-DF2_zero_point_change_to_the_top_eV": -0.02, "rev-vdW-DF2_prefactor_over_the_top_at_300_°C_per_s": "3.7e+11", "log10_rate_constant_per_s": {"rev-vdW-DF2": [-14.1, -9.6, -6.5], "r²SCAN+rVV10": [-13.0, -8.7, -5.7], "optB88-vdW": [-14.7, -10.1, -6.9], "RPBE": [-31.9, -24.3, -19.0], "range": [18.9, 15.6, 13.3], "range_without_RPBE": [1.7, 1.4, 1.2]}}, "from_the_gas": {"about": "Of an ideal gas that is trapped at every collision, and then either leaves or takes this step, on 15 sites a nm². It assumes a free way to where the path begins, which may be a ready hole in the layer, so the real chance may be orders of magnitude lower.", "collisions_per_site_and_s_at_10_Pa": [4900.0, 4500.0, 4100.0], "log10_chance_per_collision_if_the_way_in_is_free": {"rev-vdW-DF2": [-27.4, -23.4, -20.6], "r²SCAN+rVV10": [-25.5, -21.9, -19.3], "optB88-vdW": [-25.7, -22.0, -19.4], "RPBE": [-51.9, -43.7, -37.9], "range": [26.4, 21.8, 18.6], "range_without_RPBE": [1.9, 1.5, 1.3]}}}, "in_rev-vdW-DF2": {"apart": {"Si2Cl6*": "it lies clear of the slab", "Cl*": "Cl to 2 Mo"}, "along_the_path": {"before": {"eV_against_the_top_on_the_structures_mesh": -0.85, "parting_Si2–Cl3_Å": 2.12, "bonded": "Cl to 1 Mo"}, "top": {"eV_against_the_top_on_the_structures_mesh": 0.0, "parting_Si2–Cl3_Å": 2.59, "bonded": "Cl to 1 Mo"}, "after": {"eV_against_the_top_on_the_structures_mesh": -0.52, "parting_Si2–Cl3_Å": 4.17, "bonded": "Si to 1 Si; Cl to 2 Mo and 1 Si"}}, "at_the_top": {"bonds_to_the_slab_Å": {"Cl3–Mo(s)": [2.4]}, "own_bonds_Å": {"Cl1–Si2": 2.08, "Si2–Cl3": 2.59, "Si2–Cl4": 2.08, "Si2–Si5": 2.4, "Si5–Cl6": 2.04, "Si5–Cl7": 2.04, "Si5–Cl8": 2.05}, "bader_charge_e": -0.15, "bader_charges_e": {"Cl1": -0.68, "Si2": 1.58, "Cl3": -0.48, "Cl4": -0.68, "Si5": 2.19, "Cl6": -0.7, "Cl7": -0.7, "Cl8": -0.7}, "work_function_eV": {"the_layer_alone": 6.29, "with_it": 6.09}, "wavenumbers_cm-1": "75i 23 39 43 59 62 68 85 107 124 135 150 173 188 196 202 211 263 343 449 504 523 567 586", "to_the_nearest_spectators_Å": ["Si2–F(l) 2.79", "Cl3–F(l) 2.79", "Cl3–F(l) 2.81"], "structure_Å": "Cl1 0.00 0.00 3.81; Si2 0.79 -1.32 2.42; Cl3 -1.33 -0.71 1.06; Cl4 2.84 -0.93 2.47; Si5 0.58 -3.32 3.72; Cl6 -1.36 -3.92 3.80; Cl7 1.80 -4.85 3.13; Cl8 1.21 -2.78 5.60; Mo(s) -1.08 -0.54 -1.33; F(l) 0.80 1.22 1.26; F(l) -1.29 -3.45 0.57; F(l) -3.50 -2.27 0.21"}}, "notes": ["Si2Cl6* is bound differently on the clean face (Cl to 1 Mo (×3)), so the two faces' values are of unlike states.", "On the clean face, the reactants are still whole on both sides of the saddle, so it only changes how they're bound.", "In RPBE the reactant lies above the free molecule at this structure, so barriers and rates from that state mean little there."], "notes_on_the_results": {"doubts": ["Si2Cl6*, with the layer, moves an atom of the slab by about 1.18 Å, so it doesn't simply lie on the face as that was cut.", "Cl*, with the layer, moves an atom of the slab by about 1.22 Å, so it doesn't simply lie on the face as that was cut.", "The top, with the layer, moves an atom of the slab by about 1.35 Å, so it doesn't simply lie on the face as that was cut."]}, "run_times": ["a search for a fragment's layers with the learned potential PET-MAD (104 atoms): 5,550 s on 16 vCPUs (AMD EPYC).", "anneals by molecular dynamics, and relaxations with a learned potential, and not DFT (92 atoms): 136 s on one shared H100.", "relaxations with a learned potential, and not DFT (92 atoms): 2 s on one shared H100.", "rev-vdW-DF2 relaxation of a slab in our DFT code, 5 runs (92 atoms): 102 to 295 s each on 16 vCPUs (AMD EPYC, Intel Xeon).", "rev-vdW-DF2 single point on a slab in our DFT code, with a search for lower electronic states, 4 runs (92 to 100 atoms): 38 to 508 s each on 16 vCPUs (AMD EPYC, Intel Xeon).", "a search for a fragment's poses with the learned potential PET-MAD (80 atoms): 651 s on 16 vCPUs (AMD EPYC).", "a search for a step's saddles with the learned potential PET-MAD, 2 runs (80 to 100 atoms): 969 to 2,985 s each on 16 vCPUs (AMD EPYC, Intel Xeon).", "a search for a fragment's poses among spectators with the learned potential PET-MAD (100 atoms): 1,109 s on 16 vCPUs (AMD EPYC).", "rev-vdW-DF2 search for a saddle and its ends in our DFT code, with the learned potential PET-MAD choosing the steps (100 atoms): 2,781 s on 16 vCPUs (Intel Xeon).", "r²SCAN+rVV10 single point on a slab in our DFT code, with a search for lower electronic states, 2 runs (92 to 100 atoms): 276 to 981 s each on 16 vCPUs (Intel Xeon).", "optB88-vdW single point on a slab in our DFT code, with a search for lower electronic states, 2 runs (92 to 100 atoms): 89 to 91 s each on 16 vCPUs (AMD EPYC, Intel Xeon).", "RPBE single point on a slab in our DFT code, with a search for lower electronic states, 2 runs (92 to 100 atoms): 59 to 66 s each on 16 vCPUs (AMD EPYC, Intel Xeon).", "rev-vdW-DF2 force constants of an adsorbate by finite differences in our DFT code, 2 runs (100 atoms): 676 to 1,368 s each on 16 vCPUs (Intel Xeon)."]}